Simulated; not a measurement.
{"formula": "Pb2V2O5(SeO3)2", "space_group": "P-1", "property": "the gap in a hybrid made for molecules, with unscreened exchange at long range", "method": {"name": "a long-range corrected hybrid, starting from the crystal as relaxed in r²SCAN", "program": "dft", "settings": {"hybrid": "CAM-B3LYP"}, "run_in": "CAM-B3LYP", "as_run": ["The DFT code calculated the crystal as relaxed in r²SCAN, with no atom moved, in CAM-B3LYP, which has 19% exact exchange at short range and 65% at long range, with parameters fitted to molecules."], "in_general": "CAM-B3LYP (Yanai et al., 2004) and LC-ωPBE (Vydrov and Scuseria, 2006) lack a crystal's screening. Spin–orbit coupling and zero-point motion are left out. Allowing for those, in our tests CAM-B3LYP's gaps were 1 to 3 eV too wide in semiconductors and main-group oxides, and LC-ωPBE's 4 to 5, reaching 5 and 7 with partly filled d shells. CAM-B3LYP was within about 1 eV in alkali halides and alkaline-earth fluorides. The DFT code gives the levels and the moments. Our own scripts find the band edges, taking levels between the k-mesh's points from a like hybrid of shorter range.", "caveats": ["Spin–orbit coupling, which is left out, may narrow this gap. In our tests on 186 insulators with lead, pooled over methods from PBE and r²SCAN to hybrids and G₀W₀, it took 0.3 eV off the gap in the median, and up to 1.4."]}, "notes": ["The DFT code calculated the crystal as relaxed in r²SCAN, with no atom moved, in CAM-B3LYP, which has 19% exact exchange at short range and 65% at long range, with parameters fitted to molecules."], "values": {"band_gap_by_CAM-B3LYP_in_eV": 6.68}, "structure": {"cell": {"a": 6.864, "b": 7.191, "c": 9.865, "alpha": 96.62, "beta": 93.55, "gamma": 95.54}, "sites": [["Pb", "2i", 0.1308, 0.4494, 0.2516], ["Pb", "2i", 0.1761, 0.1435, 0.8937], ["V", "2i", 0.333, 0.9433, 0.2474], ["V", "2i", 0.3403, 0.8387, 0.5507], ["Se", "2i", 0.3347, 0.661, 0.9525], ["Se", "2i", 0.3407, 0.4032, 0.5993], ["O", "2i", 0.119, 0.75, 0.9224], ["O", "2i", 0.1204, 0.7327, 0.532], ["O", "2i", 0.1345, 0.7827, 0.2253], ["O", "2i", 0.23, 0.3945, 0.7458], ["O", "2i", 0.2575, 0.1216, 0.1764], ["O", "2i", 0.2659, 0.471, 0.0364], ["O", "2i", 0.3328, 0.0226, 0.4328], ["O", "2i", 0.3666, 0.9745, 0.7078], ["O", "2i", 0.4472, 0.7008, 0.3709], ["O", "2i", 0.4512, 0.819, 0.0893], ["O", "2i", 0.4609, 0.6306, 0.6261]], "relaxed_in": "r²SCAN", "starting_structure": "a measured one from the Crystallography Open Database"}, "notes_on_the_results": {"notes": ["Band gap (CAM-B3LYP): 6.68 eV, indirect, from a point near k = (0.34, 0.11, −0.43) to a point near k = (−0.44, 0.37, 0.36). The least direct gap is 6.73 eV, at a point near k = (0.45, 0.34, −0.57). Spin–orbit coupling, which is left out, may narrow this gap. In our tests on 186 insulators with lead, pooled over methods from PBE and r²SCAN to hybrids and G₀W₀, it took 0.3 eV off the gap in the median, and up to 1.4. r²SCAN's own gap is 2.65 eV, and its least direct gap is 2.70 eV. Here k is in the reciprocal axes of the conventional cell."]}, "run_times": {"this_calculation": ["CAM-B3LYP single point (34 atoms, 24 k-points): 6.1 min on 32 vCPUs (Intel Xeon).", "The DFT code, double-range-separated hybrid single point with band energies (34 atoms, 24 k-points, bands at 7 k-points): 6.0 min on 32 vCPUs (Intel Xeon).", "Together these used 6.4 vCPU-hours."]}}